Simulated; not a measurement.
{"formula": "NaLiUF6", "space_group": "P4_2nm", "property": "band gap", "method": {"name": "HSE06, without phonons or spin–orbit coupling", "program": "dft", "known_error": "We have no test on such magnets, and in our tests on four magnetic dioxides of actinides HSE06 missed the measured gap by 0.3 eV on average."}, "notes": ["Spin–orbit coupling, which is left out, splits a partly filled f shell, and may change this gap markedly.", "The remaining notes are on the crystal's structure and ground state.", "The ground state's moments on uranium are the spins alone, without the orbital moments that spin–orbit coupling brings. The real moments on uranium, and their order, may be quite different, or they may vanish.", "An order of f orbitals can distort a crystal far more here than it really does.", "r²SCAN+U can choose the wrong magnetic order, or give one to a crystal that really has none."], "caution": "The crystal's structure or ground state is in some doubt; see the notes after the results.", "values": {"band_gap_eV": 3.66, "gap_type": "direct", "valence_top_at": "Γ", "conduction_bottom_at": "Γ", "least_direct_gap_eV": 3.66, "band_gap_with_spin_orbit_eV": null, "sizes_of_the_largest_moments_within_atomic_spheres_μB": {"U": 1.66}}, "structure": {"cell": {"a": 5.037, "c": 10.066}, "sites": [["Na", "2a", 0, 0, 0], ["Li", "2a", 0, 0, 0.3268], ["U", "2a", 0, 0, 0.6645], ["F", "4c", 0.1878, 0.1878, 0.4922], ["F", "4c", 0.1923, 0.1923, 0.1763], ["F", "4c", 0.2083, 0.2083, 0.8243]], "relaxed_in": "r²SCAN+U (U = 1 eV on uranium)", "starting_structure": "a calculated one from the Alexandria database"}, "ground_state": {"method": "r²SCAN+U", "program": "dft", "energy_above_hull_meV_per_atom": 78, "band_gap_eV": 2.25, "band_gap_with_spin_orbit_eV": 1.93, "magnetic_order": "ferromagnetic", "kind_of_order_is_decided_in_this_method": false}, "notes_on_the_results": {"notes": ["Both edges belong to the majority spin.", "HSE06 with spin–orbit coupling isn't set up here for magnets. The change that the coupling makes in r²SCAN+U would leave a gap of 3.34 eV, but what it does to this partly filled shell there needn't hold in HSE06.", "The remaining notes are on the crystal's structure and ground state.", "The magnetic order is undecided, since the lowest states are too close to rank with confidence.", "An order of the f orbitals strains the crystal by up to 1.1% and shifts atoms by up to 0.05 Å, which is averaged out in the structure that is given."]}, "run_times": {"this_property": ["HSE06 single point with band energies, with its SCF unconverged (18 atoms, 24 k-points, bands at 7 k-points, spin-polarised): 90 s on 16 vCPUs (Intel Xeon).", "HSE06 single point with band energies, 2 runs (18 atoms, 24 k-points, bands at 7 k-points, spin-polarised): 6.4 to 6.9 min each on 16 vCPUs (Intel Xeon).", "PBEsol+U single point, 2 runs (18 atoms, 8 k-points, spin-polarised): 16 s to 2.0 min each on 4 vCPUs (Intel Xeon).", "PBEsol+U search for the lowest filling of the orbitals (18 atoms, 8 k-points, spin-polarised, light settings): 2.8 min on 4 vCPUs (Intel Xeon).", "Together these used 4.3 vCPU-hours."]}}